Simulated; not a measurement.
{"formula": "BaMnO2Se", "space_group": "Cmcm", "property": "infrared spectrum", "method": {"name": "r²SCAN, from the harmonic vibrations at Γ and the Born charges, with those charges from Berry phases, and with the electronic permittivity in HSE06", "program": "dft", "known_error": "In our tests of r²SCAN on 200 measured infrared and Raman lines of 41 crystals, half of the frequencies were within 1.6% and nine in ten within 7%, soft ones worst, but no intensity was compared with a measurement; none of those tests was on a magnet."}, "notes": ["In our tests HSE06's electronic permittivity was 5% below the measured one in MnO, and 7 to 25% below PBEsol+U's in four oxides.", "By symmetry, the optical modes are 4Ag + 5B1g + 2B2g + 4B3g, seen in Raman spectra alone; 4B1u + 4B2u + 3B3u, seen in infrared spectra alone; and Au, seen in neither.", "Only a few kinds of bond are examined in naming a mode's motion, so it may also stretch others.", "The magnetic order has less symmetry than the atoms, and the modes are averaged over its domains, so any splitting that it causes is left out.", "The lines are at their harmonic, transverse frequencies. Stability away from Γ wasn't calculated. Intensities are areas, averaged over directions and for a mole of the formula as it's written. A relative one has the largest as 100, and is null where symmetry forbids the line. Brackets give the direction of the field that is absorbed. Only the main shares of the kinetic energy are given.", "The remaining notes are on the crystal's structure and ground state.", "r²SCAN can choose the wrong magnetic order, or give one to a crystal that really has none."], "caution": "The crystal's structure or ground state is in some doubt; see the notes after the results.", "values": {"infrared_active_lines": 11, "strongest_line_cm-1": 446, "its_intensity_km_per_mol": 2241, "total_intensity_km_per_mol": 3329, "highest_polar_longitudinal_frequency_cm-1": 669, "lines": [{"frequency_cm-1": 47, "symmetry": "B1u (∥ c)", "relative_intensity": 0, "raman_active": false, "kinetic_energy": "O 38%, Mn 36%, Se 16%"}, {"frequency_cm-1": 70, "symmetry": "B3g", "relative_intensity": null, "raman_active": true, "kinetic_energy": "Ba 70%, Se 30%"}, {"frequency_cm-1": 78, "symmetry": "B1g", "relative_intensity": null, "raman_active": true, "kinetic_energy": "Ba 54%, Se 44%"}, {"frequency_cm-1": 100, "symmetry": "B2u (∥ b)", "relative_intensity": 4, "raman_active": false, "kinetic_energy": "Ba 55%, Se 24%"}, {"frequency_cm-1": 102, "symmetry": "Ag", "relative_intensity": null, "raman_active": true, "kinetic_energy": "Ba 99%"}, {"frequency_cm-1": 107, "symmetry": "B1u (∥ c)", "relative_intensity": 2, "raman_active": false, "kinetic_energy": "Se 51%, Ba 45%"}, {"frequency_cm-1": 124, "symmetry": "B3g", "relative_intensity": null, "raman_active": true, "kinetic_energy": "Se 70%, Ba 30%"}, {"frequency_cm-1": 129, "symmetry": "B3u (∥ a)", "relative_intensity": 0, "raman_active": false, "kinetic_energy": "Se 72%"}, {"frequency_cm-1": 137, "symmetry": "B1g", "relative_intensity": null, "raman_active": true, "kinetic_energy": "Se 52%, Ba 45%"}, {"frequency_cm-1": 140, "symmetry": "Ag", "relative_intensity": null, "raman_active": true, "kinetic_energy": "Se 76%, Mn 23%"}, {"frequency_cm-1": 155, "symmetry": "B3u (∥ a)", "relative_intensity": 9, "raman_active": false, "kinetic_energy": "Ba 46%, Mn 28%, O 24%"}, {"frequency_cm-1": 225, "symmetry": "B2g", "relative_intensity": null, "raman_active": true, "kinetic_energy": "O 100%"}, {"frequency_cm-1": 229, "symmetry": "B1g", "relative_intensity": null, "raman_active": true, "kinetic_energy": "O 93%"}, {"frequency_cm-1": 234, "symmetry": "B1u (∥ c)", "relative_intensity": 0, "raman_active": false, "kinetic_energy": "O 81%"}, {"frequency_cm-1": 243, "symmetry": "B2u (∥ b)", "relative_intensity": 0, "raman_active": false, "kinetic_energy": "Se 50%, Mn 32%, O 18%"}, {"frequency_cm-1": 259, "symmetry": "B1g", "relative_intensity": null, "raman_active": true, "kinetic_energy": "Mn 91%"}, {"frequency_cm-1": 275, "symmetry": "Ag", "relative_intensity": null, "raman_active": true, "kinetic_energy": "Mn 75%, Se 24%"}, {"frequency_cm-1": 346, "symmetry": "B2u (∥ b)", "relative_intensity": 6, "raman_active": false, "kinetic_energy": "O 67%, Mn 33%"}, {"frequency_cm-1": 388, "symmetry": "B3g", "relative_intensity": null, "raman_active": true, "kinetic_energy": "Mn 66%, O 34%"}, {"frequency_cm-1": 446, "symmetry": "B1u (∥ c)", "relative_intensity": 100, "raman_active": false, "kinetic_energy": "O 68%, Mn 32%", "motion": "stretches Mn–O"}, {"frequency_cm-1": 468, "symmetry": "Au", "relative_intensity": null, "raman_active": false, "kinetic_energy": "O 100%", "motion": "stretches Mn–O"}, {"frequency_cm-1": 490, "symmetry": "B2g", "relative_intensity": null, "raman_active": true, "kinetic_energy": "O 100%", "motion": "stretches Mn–O"}, {"frequency_cm-1": 507, "symmetry": "B1g", "relative_intensity": null, "raman_active": true, "kinetic_energy": "O 95%", "motion": "stretches Mn–O"}, {"frequency_cm-1": 593, "symmetry": "B3g", "relative_intensity": null, "raman_active": true, "kinetic_energy": "O 66%, Mn 34%", "motion": "stretches Mn–O"}, {"frequency_cm-1": 617, "symmetry": "Ag", "relative_intensity": null, "raman_active": true, "kinetic_energy": "O 99%", "motion": "stretches Mn–O"}, {"frequency_cm-1": 622, "symmetry": "B3u (∥ a)", "relative_intensity": 22, "raman_active": false, "kinetic_energy": "O 58%, Mn 42%", "motion": "stretches Mn–O"}, {"frequency_cm-1": 638, "symmetry": "B2u (∥ b)", "relative_intensity": 6, "raman_active": false, "kinetic_energy": "O 98%", "motion": "stretches Mn–O"}]}, "structure": {"cell": {"a": 6.229, "b": 12.213, "c": 5.433}, "sites": [["Ba", "4c", 0, 0.1302, 0.25], ["Mn", "4c", 0, 0.5194, 0.25], ["O", "8e", 0.2977, 0, 0], ["Se", "4c", 0, 0.7141, 0.25]], "relaxed_in": "r²SCAN", "starting_structure": "a calculated one from the Alexandria database"}, "ground_state": {"method": "r²SCAN", "program": "dft", "energy_above_hull_meV_per_atom": 99, "magnetic_order": "antiferromagnetic"}, "notes_on_the_results": {"notes": ["The Born charges, as means over directions and each element's atoms, are 2.80 for Ba, 3.06 for Mn, −2.25 for O and −1.34 for Se. A line's dipole needn't follow from the mean Born charges, since their principal values run from 2.31 to 3.53 for Ba, from 1.39 to 5.86 for Mn and from −3.80 to −0.90 for O.", "The remaining notes are on the crystal's structure and ground state.", "The crystal's relaxation moved far from the starting structure.", "Without a U, the gap in r²SCAN of a compound with moments on an open d shell can be several times too narrow."]}, "run_times": {"this_property": ["r²SCAN finite-difference Γ-point phonons with their ground state (20 atoms, 96 k-points, spin-polarised): 6.1 min on 16 vCPUs (AMD EPYC).", "r²SCAN single point with Berry-phase polarisation, 19 runs (20 atoms, 144 k-points, spin-polarised): 17 to 88 s each on 16 vCPUs, summing to 15 min.", "HSE06 single point (20 atoms, 24 k-points, spin-polarised): 30 s on 16 vCPUs (AMD EPYC).", "HSE06 DFPT permittivity and Born charges with their ground state (20 atoms, 24 k-points, spin-polarised): 74 min on 32 vCPUs (Intel Xeon).", "Together these used 46 vCPU-hours."]}}